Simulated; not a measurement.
{"formula": "La6NiRh2", "space_group": "P2_1/c", "property": "Bader charges", "method": {"name": "r²SCAN, with Bader's analysis of the density", "program": "our DFT code", "known_error": "In our tests on over 100 crystals, our DFT code's and VASP's mean charges of an element differed by 0.01 e in the median, and by about 0.3 e at most, in perchlorates, where our DFT code's match a calculation with all the electrons."}, "notes": ["Sites are numbered by element in the order of the structure's list, and are given only where an element's atoms differ by 0.05 e or more.", "A Bader charge is not an oxidation state: in a salt it's usually smaller, and in an alloy it also counts how the atoms share the space.", "Our own script averages the atoms' charges, and gives any maximum of the density on a bond between two like atoms of a non-metal or metalloid to those atoms.", "Electrons between the atoms, as in an electride, count as an atom's unless the density has a maximum there."], "caution": "The crystal's structure or ground state is in some doubt; see the notes after the results.", "values": {"mean_charges_e": {"La": 0.88, "Ni": -1.47, "Rh": -1.91}, "charges_of_unlike_sites_e": {"La1": 0.85, "La2": 0.86, "La3": 0.93}, "mean_basin_volumes_Å3": {"La": 30.1, "Ni": 24.4, "Rh": 32.5}}, "structure": {"cell": {"a": 6.868, "b": 7.419, "c": 12.339, "beta": 120.81}, "sites": [["La", "4e", 0.0814, 0.0609, 0.2502], ["La", "4e", 0.2652, 0.6765, 0.0843], ["La", "4e", 0.3871, 0.1747, 0.0669], ["Ni", "2a", 0, 0, 0], ["Rh", "4e", 0.3271, 0.1156, 0.7847]], "relaxed_in": "r²SCAN", "starting_structure": "a calculated one from the Alexandria database"}, "ground_state": {"method": "r²SCAN", "program": "our DFT code", "energy_above_hull_meV_per_atom": 44, "magnetic_order": "ferromagnetic", "kind_of_order_is_decided_in_this_method": false}, "notes_on_the_results": {"notes": ["The remaining notes are on the crystal's structure and ground state.", "The magnetic order is undecided, since a rougher run with opposed spins, which are slight within the atomic spheres, ended near or below parallel spins and wasn't followed up. DFT often gives a metal weak moments that the real one lacks, so this one's may not be real."]}, "run_times": {"this_property": ["Our DFT code, r²SCAN single point with Bader charges (18 atoms, 168 k-points, spin-polarised): 3.9 min on 16 vCPUs (Intel Xeon)."]}}